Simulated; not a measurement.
{"material": "amorphous SiO₂/largely crystalline HfO₂ with an oxide layer of 75% B and 25% Ag", "family": "dipole layers between amorphous silica and largely crystalline hafnia", "design": {"dopant": "Ag", "codopant": "B", "share": 75}, "added_cations_1e14_per_cm2": {"Ag": 1.81, "B": 5.44}, "method": "Learned potentials made this structure. NEP89 quenched the two films, and PET-MAD relaxed them, and then, with every mass set to 25 u, melted the middle of the stack at 5000 K, held it at 3200 K for 4.5 ps, cooled it to 1400 K in 9 ps and then to 100 K, and relaxed it. r²SCAN at 500 eV (PAW, Γ point, dipole correction) then relaxed it for up to 12 steps, towards 0.12 eV/Å. Atoms tagged 0 stayed where the potentials put them, and those tagged 2 moved as one body. The undoped stacks' and crystalline oxides' values were calculated beforehand in the DFT code, with the same PAW files. A threshold shift is the vacuum step of a blank, which is the same stack with a layer of HfO₂, less this stack's.", "check_against_measurements": "This method missed its check: for six elements, differences between mean shifts were 0.32 V off, where 0.25 was allowed and predicting no change gives 0.44. That supports a large change's direction, and not its size. The other quantities are unchecked. No measured shift was compared for Ag. No measured shift was compared for B.", "limits": "There is no silicon channel, gate metal or fixed charge, and the layer was put at the interface by hand. The potentials have no explicit long-range electrostatics. PET-MAD's energies favour large dipoles more than r²SCAN's do, so it probably exaggerates differences between layers. The slab's free faces can set its gap. The melt's height is fixed by an assumed volume for each oxide, which the added thickness mostly repeats.", "note": "This is one small glass. Its step scatters from glass to glass by 0.6 to 1.2 V, depending on the layer, so only the mean of many is a prediction. A state's shares are as the DFT code divides it among the atoms, and another division would give other shares.", "zero_of_the_shifts": "The blank only adds HfO₂ to HfO₂, which should shift nothing, yet its vacuum step lies 0.26 ± 0.05 V from that of the stack with no layer, for an unknown cause. So the zero of these shifts is unsure by about that much, and those from the blank were mostly more negative than the measured ones.", "threshold_shift_of_all_cells_V": {"mean": -0.613, "standard_error": 0.095, "cells": 127, "mean_from_the_stack_with_no_layer": -0.352}, "r2SCAN": {"vacuum_step_hafnia_less_silica_eV": -0.301, "slab_gap_eV": 3.337, "highest_filled_state_shares": {"Si": 0.0, "O": 0.93, "Hf": 0.06, "B": 0.0, "Ag": 0.01}, "lowest_empty_state_shares": {"Si": 0.04, "O": 0.42, "Hf": 0.04, "B": 0.03, "Ag": 0.48}, "threshold_shift_V": -1.227, "largest_force_left_eV_per_angstrom": 0.116, "dopants": {"Ag": {"effective_coordination_number": 4.3, "oxygen_bond_angstrom": 2.426, "share_of_its_oxygens_on_Si": 0.67, "share_of_its_oxygens_on_Hf": 0.44}, "B": {"effective_coordination_number": 2.97, "oxygen_bond_angstrom": 1.366, "share_of_its_oxygens_on_Si": 0.4, "share_of_its_oxygens_on_Hf": 0.4}}, "Si_O_Si_bridges": 40, "oxygens_on_one_Si": 16, "O_O_bonds": 0}, "structure_from_the_learned_potentials": {"cell_angstrom": [10.5, 10.5, 29.0], "elements": "Si O O O O O O O O O Si O Si O O Si Si Si O O O O Si O O O O O Si O O Si O O O Si Si O O O O O O O O Si O Si O O Si Si Si O Si Si Si Si O O Si O O Si O O O Si O O Si O O O Hf Hf Hf O O Hf Hf O O O O Hf O O O Hf O O Hf O O O Hf O O Hf Hf Hf O Hf O O O O Hf O Hf O O O Hf Hf O O O O Hf O Hf O Hf O O O O Hf O O O O O O O Hf O O O O Hf Hf B O O O O O Ag O B B O O Ag O B B O B", "tags": "101111111000101100001001001001001111110001001000101111111000110011000111211211111111222211121212121221211221222221112122212122121222112111211222111111111111111111", "positions_angstrom": [[7.525, 4.483, 12.899], [1.604, 3.578, 8.797], [8.844, 1.852, 9.653], [0.189, 3.197, 10.97], [2.74, 7.532, 12.464], [8.06, 9.742, 10.065], [6.937, 0.112, 12.317], [5.26, 4.19, 10.38], [5.378, 9.519, 10.684], [5.848, 6.997, 9.16], [1.526, 3.075, 7.264], [8.261, 9.441, 5.533], [9.157, 2.696, 10.99], [1.726, 1.472, 7.199], [9.828, 7.191, 11.955], [10.186, 6.831, 10.418], [8.939, 3.014, 6.179], [4.393, 4.19, 7.206], [9.164, 0.213, 7.656], [5.529, 4.785, 6.148], [4.215, 1.504, 10.209], [5.599, 0.946, 6.361], [9.341, 0.075, 6.038], [9.868, 9.795, 12.919], [7.541, 5.536, 7.717], [2.897, 3.779, 6.6], [4.998, 2.496, 12.422], [0.413, 10.182, 5.776], [8.28, 0.438, 8.976], [3.644, 2.529, 16.261], [4.138, 5.215, 8.439], [7.196, 8.347, 6.165], [0.745, 5.56, 10.357], [7.287, 8.0, 11.884], [0.395, 0.03, 10.529], [10.488, 0.5, 12.04], [1.322, 9.443, 9.666], [6.02, 5.09, 12.758], [1.435, 9.415, 8.016], [3.192, 10.084, 6.128], [8.231, 4.339, 5.476], [9.261, 1.567, 12.144], [5.116, 2.912, 7.902], [6.744, 0.899, 8.691], [8.716, 6.693, 9.66], [7.1, 5.345, 6.158], [7.702, 2.66, 7.203], [7.386, 6.855, 8.661], [2.802, 9.73, 10.265], [7.171, 6.848, 5.477], [1.367, 4.051, 10.301], [4.885, 5.698, 9.767], [4.345, 2.95, 10.984], [8.138, 3.882, 11.467], [4.245, 10.382, 9.91], [8.472, 7.338, 12.819], [6.906, 9.452, 11.219], [1.708, 10.411, 6.76], [7.702, 8.119, 7.694], [9.097, 1.572, 5.387], [3.963, 1.048, 15.736], [8.794, 4.693, 18.558], [4.488, 10.1, 8.357], [6.295, 1.896, 7.5], [0.604, 8.028, 9.872], [1.231, 1.19, 12.871], [5.653, 8.899, 6.183], [4.717, 10.113, 6.748], [10.487, 3.394, 6.69], [2.782, 3.626, 11.091], [0.365, 1.899, 18.5], [3.723, 5.484, 13.063], [4.674, 5.921, 23.613], [1.046, 5.609, 19.842], [4.062, 4.428, 16.666], [6.113, 9.424, 22.086], [7.768, 9.105, 16.297], [3.307, 8.283, 14.698], [0.764, 6.273, 16.873], [7.596, 0.462, 19.406], [4.3, 8.403, 16.461], [5.97, 8.569, 15.583], [2.328, 4.27, 17.846], [3.78, 5.942, 19.889], [2.232, 5.923, 23.561], [0.862, 2.423, 22.081], [9.924, 9.423, 23.612], [4.998, 0.674, 21.795], [7.684, 7.546, 17.501], [3.136, 7.806, 19.61], [6.486, 5.971, 20.004], [10.247, 7.673, 21.798], [7.04, 4.227, 19.247], [4.999, 7.672, 21.799], [5.415, 1.043, 15.009], [10.248, 4.174, 21.797], [6.478, 1.572, 13.517], [2.232, 2.424, 23.554], [5.51, 4.314, 17.936], [8.778, 4.172, 23.19], [6.115, 2.423, 22.091], [2.964, 4.199, 19.715], [9.924, 5.923, 23.612], [0.249, 4.892, 18.18], [2.092, 8.012, 17.805], [4.998, 4.172, 21.798], [2.274, 0.671, 21.599], [3.79, 2.364, 19.672], [0.863, 5.924, 22.086], [2.232, 9.427, 23.559], [3.526, 4.171, 23.187], [7.483, 2.426, 23.568], [7.526, 4.169, 21.605], [3.199, 6.387, 16.531], [10.43, 9.516, 18.441], [2.834, 0.652, 19.609], [7.526, 0.678, 21.606], [9.584, 0.964, 18.878], [7.525, 7.673, 21.605], [4.673, 9.422, 23.61], [3.526, 0.671, 23.184], [3.88, 9.597, 19.866], [6.112, 5.922, 22.088], [7.555, 3.217, 13.898], [3.527, 7.671, 23.188], [7.483, 9.426, 23.559], [6.324, 9.555, 20.027], [2.276, 4.175, 21.6], [9.812, 9.323, 16.616], [8.777, 7.672, 23.188], [9.926, 2.422, 23.61], [10.247, 0.672, 21.794], [1.284, 9.353, 19.98], [1.021, 2.598, 19.825], [4.673, 2.42, 23.613], [6.78, 2.32, 19.816], [7.191, 0.042, 17.52], [6.887, 7.793, 19.24], [7.483, 5.924, 23.561], [8.301, 0.169, 14.631], [1.402, 0.704, 18.077], [2.275, 7.673, 21.604], [0.863, 9.423, 22.085], [8.778, 0.672, 23.189], [1.986, 6.85, 17.022], [2.025, 9.555, 13.168], [4.946, 4.646, 14.868], [8.29, 5.829, 13.382], [8.768, 9.101, 19.402], [4.95, 7.822, 18.344], [9.385, 1.68, 15.86], [8.542, 8.363, 14.128], [8.919, 9.707, 13.878], [2.076, 0.331, 13.563], [2.866, 0.904, 14.496], [0.006, 2.945, 17.337], [2.698, 3.202, 13.631], [3.846, 10.358, 16.808], [3.492, 6.475, 12.121], [2.728, 8.415, 13.522], [3.946, 6.434, 10.836], [4.942, 5.07, 13.596]]}, "structure_after_r2SCAN": {"cell_angstrom": [10.5, 10.5, 29.0], "elements": "Si O O O O O O O O O Si O Si O O Si Si Si O O O O Si O O O O O Si O O Si O O O Si Si O O O O O O O O Si O Si O O Si Si Si O Si Si Si Si O O Si O O Si O O O Si O O Si O O O Hf Hf Hf O O Hf Hf O O O O Hf O O O Hf O O Hf O O O Hf O O Hf Hf Hf O Hf O O O O Hf O Hf O O O Hf Hf O O O O Hf O Hf O Hf O O O O Hf O O O O O O O Hf O O O O Hf Hf B O O O O O Ag O B B O O Ag O B B O B", "tags": "101111111000101100001001001001001111110001001000101111111000110011000111211211111111222211121212121221211221222221112122212122121222112111211222111111111111111111", "positions_angstrom": [[7.506, 4.459, 12.895], [1.604, 3.578, 8.797], [8.845, 1.842, 9.655], [0.183, 3.202, 10.954], [2.69, 7.513, 12.42], [8.058, 9.716, 10.03], [6.96, 0.128, 12.246], [5.26, 4.176, 10.372], [5.373, 9.498, 10.672], [5.848, 6.997, 9.16], [1.526, 3.075, 7.264], [8.261, 9.441, 5.533], [9.158, 2.692, 10.991], [1.726, 1.472, 7.199], [9.821, 7.174, 11.944], [10.192, 6.821, 10.41], [8.939, 3.014, 6.179], [4.393, 4.19, 7.206], [9.164, 0.213, 7.656], [5.529, 4.785, 6.148], [4.213, 1.492, 10.202], [5.599, 0.946, 6.361], [9.341, 0.075, 6.038], [9.837, 9.783, 12.896], [7.541, 5.536, 7.717], [2.897, 3.779, 6.6], [5.016, 2.473, 12.415], [0.413, 10.182, 5.776], [8.28, 0.438, 8.976], [3.712, 2.365, 16.318], [4.138, 5.215, 8.439], [7.196, 8.347, 6.165], [0.757, 5.559, 10.351], [7.282, 7.988, 11.855], [0.396, 0.023, 10.525], [10.487, 0.487, 12.04], [1.32, 9.435, 9.666], [6.004, 5.072, 12.756], [1.435, 9.415, 8.016], [3.192, 10.084, 6.128], [8.231, 4.339, 5.476], [9.278, 1.57, 12.145], [5.116, 2.912, 7.902], [6.744, 0.899, 8.691], [8.721, 6.681, 9.648], [7.1, 5.345, 6.158], [7.702, 2.66, 7.203], [7.386, 6.855, 8.661], [2.8, 9.717, 10.258], [7.171, 6.848, 5.477], [1.374, 4.046, 10.305], [4.888, 5.688, 9.768], [4.349, 2.933, 10.989], [8.123, 3.866, 11.461], [4.242, 10.373, 9.911], [8.456, 7.315, 12.792], [6.906, 9.44, 11.187], [1.708, 10.411, 6.76], [7.702, 8.119, 7.694], [9.097, 1.572, 5.387], [3.982, 0.902, 15.729], [8.848, 4.441, 18.56], [4.488, 10.1, 8.357], [6.295, 1.896, 7.5], [0.6, 8.021, 9.861], [1.232, 1.164, 12.88], [5.653, 8.899, 6.183], [4.717, 10.113, 6.748], [10.487, 3.394, 6.69], [2.787, 3.611, 11.085], [0.395, 1.671, 18.481], [3.715, 5.501, 13.063], [4.699, 5.696, 23.592], [1.073, 5.387, 19.808], [4.102, 4.268, 16.664], [6.138, 9.199, 22.066], [7.769, 8.924, 16.273], [3.248, 8.194, 14.678], [0.777, 6.065, 16.83], [7.623, 0.241, 19.382], [4.302, 8.228, 16.424], [5.967, 8.382, 15.538], [2.384, 4.105, 17.834], [3.81, 5.761, 19.879], [2.258, 5.698, 23.541], [0.888, 2.198, 22.061], [9.95, 9.198, 23.592], [5.023, 0.449, 21.775], [7.686, 7.354, 17.447], [3.121, 7.62, 19.592], [6.534, 5.753, 19.974], [10.272, 7.448, 21.778], [7.091, 4.005, 19.238], [5.024, 7.447, 21.779], [5.401, 0.912, 14.941], [10.274, 3.949, 21.776], [6.512, 1.522, 13.522], [2.258, 2.198, 23.534], [5.574, 4.137, 17.899], [8.804, 3.946, 23.17], [6.141, 2.198, 22.071], [3.006, 4.013, 19.713], [9.95, 5.697, 23.592], [0.296, 4.677, 18.146], [2.077, 7.817, 17.767], [5.024, 3.947, 21.778], [2.299, 0.446, 21.579], [3.82, 2.164, 19.68], [0.889, 5.699, 22.066], [2.258, 9.202, 23.539], [3.551, 3.946, 23.167], [7.509, 2.201, 23.548], [7.552, 3.943, 21.585], [3.206, 6.218, 16.471], [10.47, 9.286, 18.39], [2.86, 0.458, 19.598], [7.551, 0.453, 21.586], [9.609, 0.747, 18.85], [7.55, 7.448, 21.584], [4.699, 9.197, 23.59], [3.552, 0.446, 23.164], [3.893, 9.395, 19.857], [6.138, 5.697, 22.068], [7.539, 3.201, 13.895], [3.553, 7.446, 23.168], [7.508, 9.201, 23.539], [6.362, 9.332, 19.999], [2.301, 3.949, 21.58], [9.802, 9.2, 16.563], [8.803, 7.447, 23.168], [9.952, 2.196, 23.59], [10.272, 0.447, 21.774], [1.304, 9.11, 19.952], [1.051, 2.374, 19.799], [4.699, 2.195, 23.593], [6.812, 2.097, 19.786], [7.202, -0.134, 17.482], [6.879, 7.574, 19.191], [7.509, 5.699, 23.541], [8.243, 0.133, 14.59], [1.431, 0.478, 18.055], [2.301, 7.447, 21.584], [0.888, 9.198, 22.064], [8.804, 0.447, 23.169], [1.992, 6.663, 16.972], [1.984, 9.518, 13.173], [4.876, 4.46, 14.8], [8.268, 5.813, 13.358], [8.802, 8.878, 19.34], [4.949, 7.634, 18.296], [9.403, 1.499, 15.886], [8.527, 8.335, 14.1], [8.888, 9.683, 13.852], [2.058, 0.29, 13.577], [2.844, 0.842, 14.52], [0.068, 2.727, 17.315], [2.769, 3.15, 13.704], [3.882, 10.187, 16.769], [3.476, 6.468, 12.111], [2.675, 8.363, 13.506], [3.946, 6.422, 10.829], [4.909, 5.006, 13.569]]}, "run_times": ["melt and quench of 2 cells with the learned potential PET-MAD, 64 runs (162 atoms): 2,825 to 5,617 s each on 4 vCPUs (AMD EPYC, Intel Xeon).", "r²SCAN relaxation, 127 runs (162 atoms): 125 to 1,172 s each on 16 vCPUs (AMD EPYC, Intel Xeon).", "HSE06 single point, 4 runs (162 atoms): 470 to 717 s each on 16 vCPUs (AMD EPYC, Intel Xeon)."]}